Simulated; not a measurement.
{"formula": "AgCuBr3", "space_group": "C2/c", "property": "Bader charges", "method": {"name": "r²SCAN+U+rVV10 (U = 3 eV on Cu), with Bader's analysis of the density", "program": "our DFT code", "known_error": "In our tests on over 100 crystals, our DFT code's and VASP's mean charges of an element differed by 0.01 e in the median, and by about 0.3 e at most, in perchlorates, where our DFT code's match a calculation with all the electrons."}, "notes": ["Sites are numbered by element in the order of the structure's list, and are given only where an element's atoms differ by 0.05 e or more.", "A Bader charge is not an oxidation state: in a salt it's usually smaller, and in an alloy it also counts how the atoms share the space.", "Our own script averages the atoms' charges, and gives any maximum of the density on a bond between two like atoms of a non-metal or metalloid to those atoms.", "Electrons between the atoms, as in an electride, count as an atom's unless the density has a maximum there."], "caution": "The crystal's structure or ground state is in some doubt; see the notes after the results.", "values": {"mean_charges_e": {"Ag": 0.61, "Cu": 0.62, "Br": -0.41}, "charges_of_unlike_sites_e": {"Br1": -0.42, "Br2": -0.38, "Br3": -0.43}, "mean_basin_volumes_Å3": {"Ag": 18.3, "Cu": 15.0, "Br": 31.0}}, "structure": {"cell": {"a": 12.742, "b": 12.008, "c": 6.776, "beta": 103.27}, "sites": [["Ag", "4e", 0, 0.0868, 0.25], ["Ag", "4e", 0, 0.7375, 0.25], ["Cu", "8f", 0.1768, 0.414, 0.2943], ["Br", "8f", 0.1252, 0.0869, 0.6284], ["Br", "8f", 0.1264, 0.2478, 0.1103], ["Br", "8f", 0.1322, 0.4146, 0.6191]], "relaxed_in": "r²SCAN+U+rVV10 (U = 3 eV on Cu)", "starting_structure": "a calculated one from the Alexandria database"}, "ground_state": {"method": "r²SCAN+U+rVV10", "program": "our DFT code", "energy_above_hull_meV_per_atom": 50, "magnetic_order": "none"}, "notes_on_the_results": {"notes": ["The remaining notes are on the crystal's structure and ground state.", "The crystal comes out as a metal with its U, which suits insulators: a U favours moments, and an order of charges or orbitals that would open a gap can be missed."]}, "run_times": {"this_property": ["Our DFT code, r²SCAN+U+rVV10 single point with Bader charges (20 atoms, 196 k-points): 53 s on 16 vCPUs (Intel Xeon)."]}}